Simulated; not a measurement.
{"series": "Knocking O off bare rutile SnO₂(110), from atom 138", "what_changes": "the kick's angle from the normal, at one azimuth", "about": "These values are gathered from the members' own records, and the series may have further members that aren't given here. A pair of members is compared in the methods that have both. The methods disagree on it if two put it in opposite orders, each by more than any stated margin, and it's otherwise too close to tell if one is within that margin. Signs are counted likewise. A percentage is null where the mean size is within the margin. Agreement between methods doesn't show that they're right.", "quantities": [{"quantity": "the least kick that takes it off, in eV", "methods_and_checks": ["Molecular dynamics in r²SCAN in VASP, on few k-points, with each threshold found to within 3%. Where surfaces are compared, each has one site, chosen for its few bonds to the host, and beside a foreign atom if any is. It needn't be the easiest site. A group's atoms all get the same velocity, and the threshold for a recoil of just one of them could be quite different. A sample was searched again in other functionals. Three thresholds in r²SCAN were checked against electron-beam damage. A threshold's largest part is the energy to free an atom, which was checked by 24 elements' cohesive energies, without zero-point or spin–orbit terms. In r²SCAN those are a mean of 0.36 eV (6%) off, and the differences between elements 0.51 eV (25%), of which 94% have the right sign. The three thresholds meet the marks that were set beforehand, and those differences miss theirs, of 20%. Neither check has a surface of this sort, so it's unchecked."], "members": [{"member": "0°", "note": "Its own record lists doubts.", "r²SCAN": 5.91}, {"member": "25°", "note": "Its own record lists doubts.", "r²SCAN": 6.39}, {"member": "50°", "note": "After a weaker kick it comes back while moving fast sideways, and might then bounce off. Its own record lists doubts.", "r²SCAN": 7.18, "PBEsol": 7.54, "RPBE": 5.88}]}, {"quantity": "the frozen removal energy, in eV", "methods_and_checks": ["In VASP, on few k-points. The energy to take the kicked atoms far away with every atom frozen, theirs and the slab's, as single points on the r²SCAN structure. The slab and the free atoms are each neutral, and each the lowest that a few starting spins led to. The other methods start from r²SCAN's electronic states, and only rVV10 has long-range dispersion. Nothing relaxes, so it's more than a desorption energy. It can't be measured."], "members": [{"member": "0°", "note": "Its own record lists doubts.", "r²SCAN": 5.53, "r²SCAN+rVV10": 5.6, "PBEsol": 5.63, "RPBE": 4.88, "HSE06": 5.29}, {"member": "25°", "note": "Its own record lists doubts.", "r²SCAN": 5.53, "r²SCAN+rVV10": 5.6, "PBEsol": 5.63, "RPBE": 4.88, "HSE06": 5.29}, {"member": "50°", "note": "Its own record lists doubts.", "r²SCAN": 5.53, "r²SCAN+rVV10": 5.6, "PBEsol": 5.63, "RPBE": 4.88, "HSE06": 5.29}], "agreement": {"margin": 0.1, "all methods": {"on_each_member's_sign": {"agree": 3, "disagree": 0}, "on_each_pair's_order": {"agree": 0, "disagree": 0, "too_close_to_tell": 3}}, "r²SCAN+rVV10 against r²SCAN": {"on_each_member's_sign": {"agree": 3, "disagree": 0}, "on_each_pair's_order": {"agree": 0, "disagree": 0, "too_close_to_tell": 3}, "mean_difference": 0.07, "mean_absolute_difference_as_percent_of_the_mean_size": 1.3, "mean_absolute_difference_in_changes_between_members_as_percent_of_their_mean_size": null}, "PBEsol against r²SCAN": {"on_each_member's_sign": {"agree": 3, "disagree": 0}, "on_each_pair's_order": {"agree": 0, "disagree": 0, "too_close_to_tell": 3}, "mean_difference": 0.1, "mean_absolute_difference_as_percent_of_the_mean_size": 1.8, "mean_absolute_difference_in_changes_between_members_as_percent_of_their_mean_size": null}, "RPBE against r²SCAN": {"on_each_member's_sign": {"agree": 3, "disagree": 0}, "on_each_pair's_order": {"agree": 0, "disagree": 0, "too_close_to_tell": 3}, "mean_difference": -0.65, "mean_absolute_difference_as_percent_of_the_mean_size": 11.8, "mean_absolute_difference_in_changes_between_members_as_percent_of_their_mean_size": null}, "HSE06 against r²SCAN": {"on_each_member's_sign": {"agree": 3, "disagree": 0}, "on_each_pair's_order": {"agree": 0, "disagree": 0, "too_close_to_tell": 3}, "mean_difference": -0.24, "mean_absolute_difference_as_percent_of_the_mean_size": 4.3, "mean_absolute_difference_in_changes_between_members_as_percent_of_their_mean_size": null}}}]}